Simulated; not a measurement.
{"formula": "KBiCl4", "space_group": "C2/c", "property": "refractive index and optical absorption", "method": {"name": "r²SCAN+rVV10 by independent particles, moved to HSE06's gap, without excitons, local fields, phonons or spin–orbit coupling", "program": "dft", "known_error": "In our tests on 54 crystals with direct gaps over 1.2 eV, it missed the refractive index measured below the gap by 3% on average, while Abbe numbers were about a quarter too high, and absorption near the edge was often only half the measured."}, "notes": ["If p, d or f levels of Bi form a band edge, spin–orbit coupling mixes them, which can brighten a weak or forbidden transition, though not one that parity forbids.", "The onsets share the error of HSE06's gap. In our tests on 56 compounds of Tl, Pb or Bi, HSE06 without spin–orbit coupling missed the measured gap by 0.5 eV on average, and was usually too wide.", "Coordinates of k are in the reciprocal axes of the conventional cell.", "The remaining notes are on the crystal's structure and ground state.", "Without spin–orbit coupling, the gap in r²SCAN+rVV10 of a compound of Pb, Bi or Po can be far wider than the real one, as it is in PbTe and Bi₂Te₃.", "With spin–orbit coupling a gap in r²SCAN+rVV10 is usually too narrow, so it needn't be nearer the real one than the gap without."], "caution": "Some of these results are doubtful; see the notes after them.", "structure": {"cell": {"a": 7.554, "b": 17.817, "c": 6.363, "beta": 111.25}, "sites": [["K", "4e", 0, 0.1829, 0.25], ["Bi", "4e", 0, 0.4266, 0.25], ["Cl", "8f", 0.2178, 0.4479, 0.6925], ["Cl", "8f", 0.2375, 0.3243, 0.2229]], "relaxed_in": "r²SCAN+rVV10", "starting_structure": "a calculated one from the Alexandria database"}, "values": {"refractive_index_at_long_wavelengths": 1.83, "electronic_permittivity": 3.36, "refractive_index_at_589_nm": 1.89, "refractive_index_at_589_nm_by_polarisation": {"at 33° from c": 1.86, "at 54° from a": 1.9, "along b": 1.91}, "birefringence_at_long_wavelengths": 0.048, "birefringence_at_589_nm": 0.05, "abbe_number": 21, "onset_of_direct_absorption_at_1_per_μm_eV": 4.88, "onset_above_band_gap_eV": 0.04, "onset_of_direct_absorption_at_10_per_μm_eV": 4.96, "direct_absorption_at_589_nm_per_μm": 0, "efficiency_of_an_ideal_solar_cell_0.5_μm_thick_by_direct_absorption_percent": 0.0}, "ground_state": {"method": "r²SCAN+rVV10", "program": "dft", "energy_above_hull_meV_per_atom": 54, "magnetic_order": "none"}, "notes_on_the_results": {"notes": ["Every transition is moved up by 0.58 eV, which makes the least direct gap 4.85 eV, as in HSE06. That is also its band gap, to within 0.02 eV.", "The transition across r²SCAN+rVV10's least direct gap, at a point near k = (0.4, 1, 0.03), is forbidden or nearly so: its Kane energy 2|p|²/m is under 0.01 eV. The first transition at that point whose mean Kane energy is 1 eV or more lies 0.06 eV higher.", "The polarisations' onsets lie close together: their spread, from where one reaches 1 per μm to where all do, is 0.06 eV.", "Up to 12 eV, the mean ε₂, smoothed by 0.1 eV, has peaks of 5.3 at 5.2 eV and 7.6 at 6.6 eV.", "Spin–orbit coupling, which is left out, narrows the least direct gap by 1.13 eV, and may move the onsets by as much."]}, "run_times": {"this_property": ["HSE06 single point with band energies (12 atoms, 20 k-points, bands at 6 k-points): 19 s on 16 vCPUs (Intel Xeon 6975P-C).", "r²SCAN+rVV10 single point with independent-particle optics (12 atoms, 48 k-points, 24-point k-mesh for the optics, 121 bands, k·p interpolation between the k-points): 80 s on 4 vCPUs (Intel Xeon).", "r²SCAN+rVV10 single point with independent-particle optics (12 atoms, 48 k-points, 1 k-point for the optics, 33 empty bands): 44 s on 4 vCPUs (Intel Xeon).", "Together these used 13 vCPU-minutes."]}}